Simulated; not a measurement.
{"formula": "Al2GeSe", "space_group": "I-42d", "property": "orbital make-up of the electronic states", "method": {"name": "r²SCAN, with Löwdin's projections of the states", "program": "our DFT code", "known_error": "In our tests on 61 crystals, our DFT code and VASP agreed within 0.05 eV on a centre and 1 point on a share nine times in ten, but another choice of orbitals often changes a share by 10 to 60% of itself, and typically moves a centre by 0.1 eV, or by 0.3 for an early metal's d and 0.7 for a metal's p."}, "notes": ["Our DFT code projects the states on free atoms' orbitals, made orthogonal by Löwdin's method, and our own script averages over energy, so counts and shares are approximate.", "A shell's centre is the mean energy of the middle 80% of its filled states, over all its element's atoms, and its marks are the means around their 10% and 90% points. Its count includes its share of the bonds, so a formally empty shell has one too.", "Energies are from the valence-band top, and states are counted down to −17 eV. A shell may have gaps between its marks, so its centre is a mean and needn't be a level. Weight in a distant band can pull a mark far out, and the centre too.", "The shares of the highest filled and the lowest empty state are means over any states that are degenerate with them. Those within 0.3 eV can differ, since a flatter band nearby can outweigh that state.", "The rest of the states lies in shells that aren't named, such as most elements' outer s, or in no orbital, as between the atoms.", "These states are calculated without spin–orbit coupling, which would split Se 4p.", "The remaining notes are on the crystal's structure and ground state.", "The gap in r²SCAN is typically 20 to 30% too narrow, by our tests."], "values": {"filled_shells": {"Al 3p": {"electrons_per_atom": 1.7, "centre_eV": null, "lower_mark_eV": null, "upper_mark_eV": -0.6}, "Ge 4s": {"electrons_per_atom": 1.2, "centre_eV": -8.21, "lower_mark_eV": -9.1, "upper_mark_eV": -4.5}, "Ge 4p": {"electrons_per_atom": 3.3, "centre_eV": -1.75, "lower_mark_eV": -5.0, "upper_mark_eV": -0.3}, "Se 4p": {"electrons_per_atom": 4.5, "centre_eV": -3.99, "lower_mark_eV": -5.7, "upper_mark_eV": -1.6}}, "shares_within_0.3_eV_of_the_valence_band_top_percent": {"Ge 4p": 54, "Al 3p": 25, "Se 4p": 16, "the rest": 4}, "shares_within_0.3_eV_of_the_conduction_band_bottom_percent": {"Al 3p": 67, "Ge 4s": 7, "Ge 4p": 2, "Se 4p": 2, "the rest": 23}, "shares_of_the_highest_filled_state_percent": {"Ge 4p": 57, "Al 3p": 20, "Se 4p": 18, "the rest": 4}, "shares_of_the_lowest_empty_state_percent": {"Al 3p": 70, "Ge 4s": 7, "Se 4p": 1, "the rest": 22}}, "structure": {"cell": {"a": 5.723, "c": 11.576}, "sites": [["Al", "8d", 0.2316, 0.25, 0.125], ["Ge", "4a", 0, 0, 0], ["Se", "4b", 0, 0, 0.5]], "relaxed_in": "r²SCAN", "starting_structure": "a calculated one from the Alexandria database"}, "ground_state": {"method": "r²SCAN", "program": "our DFT code", "energy_above_hull_meV_per_atom": 13, "magnetic_order": "none"}, "notes_on_the_results": {"notes": ["Part of Al 3p lies far down, among the s bands, which pull its lower mark down to −11.5 eV, and can pull its centre too, which comes out at −3.95 eV, so neither is given as a value."]}, "run_times": {"this_property": ["Our DFT code, r²SCAN single point with density of states (8 atoms, 5×5×5 k-mesh, 11×11×11 k-mesh for the density of states): 20 s on 16 vCPUs (Intel Xeon)."]}}